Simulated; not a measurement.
{"fragment": "Ir(CF3C(O)CC(CF3)O)", "formula": "IrC5O2F6", "face": "Ir(111)", "about": "Part of a network of reactions for the thermal atomic layer deposition of Ir on itself. The slab was cut from the crystal at rev-vdW-DF2's lattice (a = 3.859 Å), and is 11.1 Å thick, with its lowest 67% of atoms held. In rev-vdW-DF2's tests of this slab with Cl, CO and an adatom, a finer k-mesh than the energies' moved an energy of adsorption by up to 0.02 eV (1.0%), a wider cell (where the site was the same) by 0.05 eV (2.3%), and more held layers by 0.06 eV (2.9%), where the percentages are of those energies' mean size.", "method": "Plane-wave PAW DFT. rev-vdW-DF2 made the structures and vibrations, from starts that learned potentials proposed, and r²SCAN+rVV10, optB88-vdW and RPBE are single points on those structures. optB88-vdW is close kin to rev-vdW-DF2, so their agreement shows little, and RPBE has no dispersion, so it binds large fragments too weakly. A star marks what is adsorbed. Each fragment is alone in its cell on a clean face, where a film that grows is crowded and rough. Energies are electronic, with no zero-point energy unless they say so. The slab is Ir150, with its lowest 100 atoms held, in a cell of 1.61 nm² by 30 Å, with a dipole correction. Its k-mesh is 2×2 shifted for structures and 3×3 shifted for energies, which are extrapolated from a Gaussian smearing of 0.2 eV. Each energy had a search for lower electronic states. rev-vdW-DF2's also tested for a magnet, and the other methods have spin only where it found one. Free molecules and solids were relaxed in rev-vdW-DF2 too, in cells and meshes of their own, and each method has one cutoff for them and the slab. Atoms count as bonded within 1.22 times the sum of their covalent radii plus 0.1 Å, and hollows of different stacking aren't told apart. Wavenumbers are with the slab held still, so by the reduced mass the stretch of a bond to one of its atoms is too low, by up to about half where that atom is much the lighter.", "search": "The learned potential PET-MAD relaxed 112 starts, which were made by docking it at random sites. It then tried 96 changes to the lowest. Another learned potential relaxed 144 more starts. DFT relaxed 5 of the proposed structures. Its state came from none of those searches' starts, but from a second search or a saddle's descent.", "known_errors": ["Against 9 binding energies of H, O and small molecules on Ru, Rh and Ir, derived from measurements, the mean absolute error was 0.33 eV (29% of the mean size) in rev-vdW-DF2, 0.49 (43%) in r²SCAN+rVV10, 0.33 (29%) in optB88-vdW and 0.29 (25%) in RPBE. In rev-vdW-DF2, all of them were too strong. RPBE's error is mostly that of NH₃ and two alkanes, which it binds too weakly or not at all. In rev-vdW-DF2, 7 differences between them of over 0.2 eV (0.61 on average) were 25% off, and 100% had the right sign. So rev-vdW-DF2 missed our pass mark (0.2 eV and 25%, with differences under 50% off and 85% right in sign). Trends between faces are barely tested. No measured case had a halogen, a precursor or a large ligand, or was on Mo or a compound.", "In all 26 whole reactions that were checked against tabulated enthalpies (of metal halides, carbonyls and RuO₄), all four methods put the way from the gaseous precursor to the film too far uphill, by a mean 1.6 to 1.9 eV a molecule (47% to 57% of the mean size). Their spread doesn't show this error, and how it's shared among the steps is unknown.", "A random 75 early fragments were searched again, about three times as hard and from another seed. In rev-vdW-DF2 that found a state over 0.1 eV lower (3% of a mean formation energy) in 6 of them, by at most 0.8 eV. The larger ones among them had had about 50 to 65 starts on PET-MAD, where later ones have 112."], "first_starts_that_became_something_else_on_PET-MAD": {"Ir(CF2C(O)CC(CF3)O)* + F*": 2, "Ir* + CF3C(O)CC(CF3)O*": 2, "Ir(CF3C(O)CC(CF)O)* + 2 F*": 1}, "formation_energy_eV": {"reaction": "Ir(solid) + 2 H2O(g) + 5 CH4(g) + 6 HF(g) → Ir(CF3C(O)CC(CF3)O)* + 15 H2(g)", "rev-vdW-DF2": 10.43, "r²SCAN+rVV10": 10.78, "optB88-vdW": 10.1, "RPBE": 13.71, "range": "3.61 eV, 32% of their mean size (0.68 eV without RPBE)", "signs": "agree"}, "in_rev-vdW-DF2": {"bonded": "Ir to 3 Ir; O to 1 Ir; C to 2 Ir; C to 1 Ir", "bonds_to_the_slab_Å": {"Ir1–Ir(s)": [2.38, 2.45, 2.73], "O2–Ir(s)": [2.07], "C4–Ir(s)": [2.09, 2.23], "C5–Ir(s)": [2.16]}, "own_bonds_Å": {"O2–C3": 1.28, "C3–C4": 1.44, "C4–C5": 1.51, "Ir1–O6": 1.91, "C5–O6": 1.41, "C5–C7": 1.55, "C7–F8": 1.35, "C7–F9": 1.36, "C7–F10": 1.35, "C3–C11": 1.55, "C11–F12": 1.35, "C11–F13": 1.34, "C11–F14": 1.34}, "bader_charge_e": -0.75, "bader_charges_e": {"Ir1": 0.35, "O2": -1.02, "C3": 0.78, "C4": -0.22, "C5": 0.43, "O6": -0.88, "C7": 1.75, "F8": -0.61, "F9": -0.64, "F10": -0.63, "C11": 1.8, "F12": -0.62, "F13": -0.62, "F14": -0.62}, "work_function_eV": {"clean": 5.75, "with_it": 5.85}, "d_band_centre_of_the_bonded_atoms_when_clean_eV": -2.13, "largest_move_of_a_slab_atom_Å": 0.24, "wavenumbers_cm-1": "28 39 53 60 66 95 117 121 135 156 165 176 220 238 260 283 300 391 411 433 473 495 515 542 563 625 647 654 687 742 776 805 928 1024 1070 1079 1100 1127 1143 1177 1271 1372", "poses_and_their_eV_above_it_on_the_structures_mesh": [["Ir to 3 Ir; O to 1 Ir; C to 2 Ir; C to 1 Ir", 0.0], ["Ir to 3 Ir; C to 1 Ir; C to 2 Ir; O to 1 Ir", 0.08], ["Ir to 3 Ir; C to 1 Ir; O to 1 Ir", 0.21], ["Ir to 3 Ir; O to 1 Ir; C to 1 Ir", 0.3]], "structure_Å": "Ir1 0.00 0.00 1.86; O2 3.91 4.27 2.10; C3 2.97 3.48 2.47; C4 1.73 3.32 1.76; C5 0.46 2.67 2.23; O6 0.55 1.46 2.95; C7 -0.52 3.51 3.09; F8 -0.06 3.65 4.35; F9 -0.73 4.78 2.63; F10 -1.73 2.91 3.17; C11 3.33 2.69 3.76; F12 3.41 1.36 3.50; F13 4.52 3.09 4.24; F14 2.41 2.87 4.73; Ir(s) 1.46 -0.30 -0.01; Ir(s) -0.16 2.18 0.22; Ir(s) -1.63 -0.27 0.05; Ir(s) 4.04 4.56 0.05; Ir(s) 2.63 2.15 0.09; Ir(s) 1.28 4.50 0.10"}, "run_times": ["a search for a fragment's poses with the learned potential PET-MAD (164 atoms): 1,598 s on 16 vCPUs (AMD EPYC).", "relaxations with a learned potential, and not DFT (164 atoms): 44 s on one shared H100.", "rev-vdW-DF2 relaxation of a slab, 6 runs (150 to 164 atoms): 177 to 1,379 s each on 16 vCPUs (AMD EPYC, Intel Xeon).", "a run of the DFT code that needed more memory, 2 runs (150 to 164 atoms): 260 to 398 s each on 16 vCPUs (AMD EPYC).", "rev-vdW-DF2 single point on a slab, with a search for lower electronic states, 2 runs (150 to 164 atoms): 962 to 1,362 s each on 32 vCPUs (AMD EPYC, Intel Xeon).", "r²SCAN+rVV10 single point on a slab, with a search for lower electronic states, 2 runs (150 to 164 atoms): 475 to 748 s each on 16 vCPUs (AMD EPYC).", "optB88-vdW single point on a slab, with a search for lower electronic states, 2 runs (150 to 164 atoms): 189 to 272 s each on 16 vCPUs (AMD EPYC).", "RPBE single point on a slab, with a search for lower electronic states, 2 runs (150 to 164 atoms): 123 to 218 s each on 16 vCPUs (AMD EPYC).", "rev-vdW-DF2 single point on a slab, with a search for lower electronic states (150 atoms): 111 s on 16 vCPUs (AMD EPYC).", "rev-vdW-DF2 force constants of an adsorbate by finite differences in the DFT code, 3 runs (164 atoms): 2,019 to 3,981 s each on 16 vCPUs (AMD EPYC, Intel Xeon)."]}